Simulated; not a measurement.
{"title": "A matched pair for the selective deposition of Mo: MoCl₅, with Et₂S as the inhibitor, on W(110) and on Si₃N₄", "precursor": "MoCl₅ [molybdenum pentachloride]", "inhibitor": "Et₂S [diethyl sulfide]", "co-reactant": "H₂ [hydrogen]", "series": ["Selective deposition: each precursor, after Et₂S [diethyl sulfide], on two surfaces. The first is bare W(110), and the second is amorphous Si₃N₄ with 4.3 NH₂ and 4.3 NH per nm²", "Selective deposition: MoCl₅ [molybdenum pentachloride], after each inhibitor, on two surfaces. The first is bare W(110), and the second is amorphous Si₃N₄ with 4.3 NH₂ and 4.3 NH per nm²"], "method": "Plane-wave PAW DFT, on periodic slabs. Learned potentials quenched any glass and proposed the poses and paths, and r²SCAN+rVV10 refined the lowest, so it gives the structures, bond lengths and charges. The other functionals' energies are single points on those structures, with hybrids only where the slab has a gap. A lower pose or path may exist, and only a few sorts of first reaction were searched. On a layer those were up to three sorts at what is left of the surface, and one attack on the inhibitor.", "known_errors": "Such calculations failed our test of whether they predict a measured selectivity. A kinetic rule, which we fixed beforehand, turned their energies into a call of growth on one surface, on the other, or with no selectivity. It was right for 22 of 50 published cases (44%), where always saying “no selectivity” is right for 25. Of the 25 selective cases it got 6 and had 3 backwards, and it called 9 of the other 25 selective. Where all the functionals agreed it was right for 19 of 38. On 24 further cases it got 11, as does that same guess. This tests the slabs, the energies and that rule together, and says nothing of any one energy's accuracy. The simpler comparisons of rates that are given here weren't tested themselves, and neither they nor the methods' agreement should be read as a forecast of whether or where a film grows. Each surface is one small, ideal patch, which is taken to stay as it is. A rate is that of the most reactive site that was found, however scarce, so a face with few such sites can seem as reactive as one with many. Steps, grain boundaries, dirt, later reactions, the precursor's decomposition in the gas and the growth of nuclei are left out, so a ratio of first steps' rates isn't a film's selectivity. This method's transition states missed our check against measurements: r²SCAN+rVV10 put 18 of 19, mostly of small molecules on silicon and metals, lower against the gas than experiments do, and was off by 0.38 eV on average (76% of their mean size, or 3.7 decades in a rate at 250 °C), and rev-vdW-DF2 by 0.30 eV (59%). A second check judged r²SCAN+rVV10's mean errors by pass marks that we fixed beforehand. Its measurements are mostly of small molecules, and its desorptions mostly of weakly bound ones, near 200 K. The 55 free-energy barriers to desorption from metals were 22% off, mostly too high, which passes, but is no better than guessing one value for all (rev-vdW-DF2 was 30% off, mostly too low, and misses). Without Au and Ag r²SCAN+rVV10's error is 32%, which would miss. The 31 on bare oxides and graphite were 18% off, which passes (rev-vdW-DF2 was 29% off, and misses). The 20 prefactors of desorption were 1.5 decades off, mostly too high, which only just passes, but is no better than guessing one value for all. The 16 free-energy barriers to a first reaction on metals were 26% off, mostly too low, which misses (rev-vdW-DF2 was 26% off, mostly too low, and misses). The 14 free-energy barriers to a layer's decomposition on metals were 51% off, mostly too high, which misses, and is no better than guessing one value for all (rev-vdW-DF2 was 50% off, and misses). The worst was four times too high, in a perfect layer that left its fragments no free site, and 3 more layers gave no value. The 10 chances that a precursor reacts at a collision were 4.2 decades off, too high in 8, which misses, and is no better than guessing one value for all (rev-vdW-DF2 was 4.0 decades off, too high in 8, and misses). About half of those references are our estimates from the dose that saturates a face, whereas the calculation is for its best site. The 12 chances that H₂ or CH₄ reacts at a collision with a metal were 1.6 decades off, too high in 12, which passes (rev-vdW-DF2 was 1.0 decades off, too high in 10, and passes). The 43 full layers' densities were 27% off, which misses. On metals the outcome was right for 42 of 43 molecules that react on heating, and 18 of 27 that leave whole, which misses. Another 5 of its slowest cases hadn't ended. No rate was checked for a precursor of Mo, Ru or Hf, on a native oxide, or for any precursor on a layer. The Si₃N₄ slab isn't in its lowest form. The values here count from the slab as it was prepared, unless they say otherwise.", "definitions": "Energies are electronic ones, in eV, with no zero-point term. A binding energy, a top and a reaction energy count from the surface and the molecule apart, and are negative where they lie lower. A reaction's top is its highest saddle, or what stands in for one, and its products may lie higher still. Its barrier is that top above the whole molecule's bound state, as it's given. No barrier was searched between that state and the gas or a path's start, so the desorption barrier is taken as the binding's size. A reaction's values are those of the site where its path was followed, and its product may lie lower at another. A table of the fastest reaction's rates takes each method's own fastest at each temperature. But on a layer each reaction's way in from the gas was followed too, and gives the top where it's the harder step. A layer's loss counts from the intact layer, with any co-reactant apart. It's that of one of the better-held molecules, so a weaker one may go sooner, and the last ones later. A method that has no value for it is given r²SCAN+rVV10's in the fates. Those and the uptakes are a freshly dosed layer's, before any co-reactant. A star marks what is bound to the surface, and ·H a molecule or ligand that has taken up a hydrogen.", "rates": {"about": "Rates are by transition-state theory, from each named method's energies on r²SCAN+rVV10's structures, with a value for each temperature. The spread is the range of the methods' logarithms. rev-vdW-DF2 and optB88-vdW are close kin, so their agreement shows little. Gases are ideal, with their translation, rigid rotation, symmetry number and spin. Calculated vibrations are r²SCAN+rVV10's harmonic ones, of the whole molecule and of the surface's light atoms that it engages. A small imaginary one counts as real, and any under 50 cm⁻¹ is raised to that. Vibrations from the clean face are r²SCAN+rVV10's harmonic ones for the same sort of state without the inhibitor, so they leave out any entropy that crowding takes. Estimated vibrations come from a rule of ours, which turns a gas's rigid motions into soft vibrations and is fitted to calculated ones, so their prefactors are only typical ones. On 919 calculated states, most of them outside that fit, it misses the free energy's thermal part by 12% on average (about 13-fold in a rate at 280 °C), and by far more with bulky ligands, so it's shifted to match a like calculated state where there is one. Every site is taken to cover 0.2 nm², to match the calculated one, to ignore its neighbours and to trap each molecule that strikes it while it's empty. Desorption follows from that by detailed balance. “At once” marks a constant over kT/h, about 10¹³ s⁻¹, where this theory fails and no spread is given. A reaction's rate is how fast an unreacted site is converted for good, if that were its only reaction. A product can fall back until its by-product leaves, or until a further step uses it up, which is assumed to take a second. Only the time that a site spends unreacted is counted, so a rate can exceed that step's. A layer's group that leaves as a molecule counts as lost only once it's in the gas. An H atom that splits off an arriving molecule on a metal is assumed not to return. The rate includes the wait for a molecule, so it can't exceed the collisions, and methods that all reach that limit may still differ on the barrier. Tunnelling, other conformers and a weakly bound molecule's free gliding are left out, so the spread isn't the whole error. These are single steps on an ideal face, and not rates of growth.", "celsius": [250, 400, 550], "pressures_Pa": {"inhibitor": 100, "co-reactant": 100}}, "surfaces": {"W(110)": {"is": "bare W(110)", "work_function_eV": {"r²SCAN+rVV10": 4.99}}, "Si₃N₄": {"is": "amorphous Si₃N₄ with 4.3 NH₂ and 4.3 NH per nm²", "note": "This is one patch of 1.2 nm² of one glass, whose sites differ from each other and from other patches'. Its top has tetrahedra that share an edge, which may be unusually reactive.", "slab's_band_edges_from_the_vacuum_eV": {"r²SCAN+rVV10": {"highest_filled": -4.53, "lowest_empty": -0.76}, "HSE06-D3(BJ)": {"highest_filled": -5.15, "lowest_empty": -0.75}}}}, "precursor_on_the_clean_surfaces": {"W(110)": {"cell": "1.13 nm², 64 atoms before the gas, 3×3 k-points and 510 eV", "doubts": ["Some of these results are doubtful; see the notes after them."], "whole_molecule": {"held_by": "4 bonds between its Mo and the face's W and 6 bonds between its Cl and the face's W", "shortest_distances_Å": {"its Mo to the face's W": 2.74, "its Cl to the face's W": 2.42}, "its_most_stretched_bond": "Mo–Cl, by 18%", "bader_charge_of_the_bound_molecule_e": -1.73, "binding_energy_eV": {"r²SCAN+rVV10": -6.79, "rev-vdW-DF2": -6.19, "optB88-vdW": -6.05, "spread": "0.74 eV (11%)"}, "vibrations": "calculated", "desorption": {"log10_prefactor_per_second_at_400_C": 18.0, "log10_rate_constant_per_second": {"r²SCAN+rVV10": [-46.1, -31.8, -22.7], "rev-vdW-DF2": [-40.3, -27.3, -19.1], "optB88-vdW": [-39.0, -26.3, -18.2], "spread": [7.1, 5.5, 4.5]}}}, "fastest_reaction_by_r²SCAN+rVV10_at_400_C": {"equation": "MoCl₅ → MoCl₄* + Cl*", "doubts": ["Some of these results are doubtful; see the notes after them."], "sort": "scission of its Mo–Cl bond", "lengths_at_its_top_Å": {"Mo–Cl, parting": 2.69}, "bader_charge_of_the_gas's_atoms_at_its_end_e": -1.92, "vibrations": "calculated", "log10_prefactor_per_second_at_400_C": 12.5, "notes_on_the_results": {"doubts": ["By r²SCAN+rVV10 at 400 °C its product mostly falls back, so its rate rests on the assumed further step, and would be higher if that is quicker, as when its parts move apart on the metal or one of them desorbs."]}}, "notes_on_the_results": {"doubts": ["The search for poses also met a reacted state (MoCl₅ → MoCl₃* + Cl* + Cl*) at about -7.4 eV in r²SCAN+rVV10, below the bound molecule and every product on the surface that is given. No path to it is given, so the molecule may be held more firmly than these values and rates suggest."]}}, "Si₃N₄": {"cell": "1.16 nm², 105 atoms before the gas, 1×1 k-points and 510 eV", "doubts": ["Some of these results are doubtful; see the notes after them."], "whole_molecule": {"held_by": "1 bond between its Mo and the face's N and 2 hydrogen bonds between its Cl and the face's H", "shortest_distances_Å": {"its Mo to the face's N": 1.88, "its Cl to the face's H": 2.08}, "its_most_stretched_bond": "Mo–Cl, by 10%", "bader_charge_of_the_bound_molecule_e": -0.68, "binding_energy_eV": {"r²SCAN+rVV10": -2.49, "rev-vdW-DF2": -2.27, "optB88-vdW": -2.47, "HSE06-D3(BJ)": -2.83, "spread": "0.56 eV (22%)"}, "vibrations": "calculated", "desorption": {"log10_prefactor_per_second_at_400_C": 18.3, "log10_rate_constant_per_second": {"r²SCAN+rVV10": [-4.3, 0.8, 3.9], "rev-vdW-DF2": [-2.2, 2.4, 5.2], "optB88-vdW": [-4.1, 0.9, 4.1], "HSE06-D3(BJ)": [-7.5, -1.8]}}}, "fastest_reaction_by_r²SCAN+rVV10_at_400_C": {"equation": "N–H* + MoCl₅ → N–MoCl₄* + HCl", "sort": "exchange of its Cl with the face's N–H", "lengths_at_its_top_Å": {"N–H, parting": 3.25, "Mo–Cl, parting": 3.53, "Mo–N, forming": 1.92}, "vibrations": "calculated", "log10_prefactor_per_second_at_400_C": 12.4, "notes_on_the_results": {"doubts": ["At its path's end the HCl has given its proton to another atom, so its desorption energy includes its forming again."]}}, "other_reactions": [{"equation": "MoCl₅ → MoCl₅*, with new covalent bonds", "notes_on_the_results": {"doubts": ["At 400 °C its product mostly falls back."]}}], "notes_on_the_results": {"doubts": ["One of the face's protons moved to, or well towards, another atom under the bound molecule. The binding includes that, and no barrier to it was searched for."]}}}, "inhibitor_on_the_clean_surfaces": {"W(110)": {"cell": "1.13 nm², 64 atoms before the gas, 3×3 k-points and 510 eV", "whole_molecule": {"held_by": "2 bonds between its S and the face's W", "shortest_distances_Å": {"its S to the face's W": 2.43}, "bader_charge_of_the_bound_molecule_e": -0.19, "binding_energy_eV": {"r²SCAN+rVV10": -2.49, "rev-vdW-DF2": -2.16, "optB88-vdW": -2.11, "spread": "0.38 eV (15%)"}, "vibrations": "calculated", "desorption": {"log10_prefactor_per_second_at_400_C": 17.1, "log10_rate_constant_per_second": {"r²SCAN+rVV10": [-5.8, -0.7, 2.5], "rev-vdW-DF2": [-2.7, 1.8, 4.5], "optB88-vdW": [-2.1, 2.2, 4.9], "spread": [3.7, 2.9, 2.4]}}}, "fastest_reaction_by_r²SCAN+rVV10_at_400_C": {"equation": "Et₂S → C₄H₉S* + H*, by C–H scission", "doubts": ["Some of these results are doubtful; see the notes after them."], "sort": "scission of one of its C–H bonds", "bader_charge_of_the_gas's_atoms_at_its_end_e": -1.18, "reaction_energy_eV": {"r²SCAN+rVV10": -3.24, "rev-vdW-DF2": -2.73, "optB88-vdW": -2.55, "spread": "0.69 eV (21%)"}, "vibrations": "calculated", "log10_prefactor_per_second_at_400_C": 12.3, "notes_on_the_results": {"doubts": ["Its reaction energy is that of a lower form of the product, to which no way was calculated."]}}, "other_reactions": [{"equation": "Et₂S → C₂H₅S* + C₂H₅*", "r²SCAN+rVV10": {"reaction_energy_eV": -3.75}}]}, "Si₃N₄": {"cell": "1.16 nm², 105 atoms before the gas, 1×1 k-points and 510 eV", "whole_molecule": {"held_by": "1 hydrogen bond between its S and the face's H", "shortest_distances_Å": {"its S to the face's H": 2.45}, "bader_charge_of_the_bound_molecule_e": 0.01, "binding_energy_eV": {"r²SCAN+rVV10": -0.66, "rev-vdW-DF2": -0.59, "optB88-vdW": -0.77, "HSE06-D3(BJ)": -0.75, "ωB97M-V": -0.71, "spread": "0.18 eV (27%)"}, "vibrations": "calculated", "desorption": {"log10_prefactor_per_second_at_400_C": 16.0, "log10_rate_constant_per_second": {"r²SCAN+rVV10": [10.9, 12.1, 12.8], "rev-vdW-DF2": [11.6, 12.6, 13.2], "optB88-vdW": [11.3, 12.2], "HSE06-D3(BJ)": [10.1, 11.5, 12.3], "ωB97M-V": [10.5, 11.7, 12.5]}}}, "reactions": "None was found, of the sorts that are searched."}}, "inhibitor_layers": {"Si₃N₄": {"no_layer": "No layer was built, since by r²SCAN+rVV10 the whole molecule leaves within a second even at 100 °C, and no reaction that was found would leave a lasting product within an hour at 1 kPa and up to 400 °C."}}, "precursor_on_a_full_layer": {"W(110)": {"note": "These take the layer as given, though r²SCAN+rVV10 doesn't show it to stay at 250 or 400 or 550 °C.", "cell": "1.48 nm², with 144 atoms in the slab and its layer, 2×2 k-points and a cutoff of 510 eV", "doubts": ["Some of these results are doubtful; see the notes after them."], "not_searched": ["No further reaction was searched, since in the learned potential the precursor reacts freely with the face itself."], "whole_molecule": {"held_by": "bonding of its Mo to the face's W and bonding of its Cl to the face's W", "shortest_distances_Å": {"its Cl to the face's W": 2.46, "its Mo to the face's W": 2.68}, "height_of_its_Mo_above_the_undisturbed_layer's_highest_heavy_atom_Å": -2.1, "bader_charge_of_the_bound_molecule_e": -1.93, "binding_energy_eV": {"r²SCAN+rVV10": -3.96, "rev-vdW-DF2": -3.5, "optB88-vdW": -3.55, "spread": "0.46 eV (12%)"}, "vibrations": "estimated", "desorption": {"log10_prefactor_per_second_at_400_C": 18.7, "log10_rate_constant_per_second": {"r²SCAN+rVV10": [-18.8, -10.4, -5.1], "rev-vdW-DF2": [-14.3, -6.9, -2.3], "optB88-vdW": [-14.7, -7.3, -2.6], "spread": [4.5, 3.5, 2.8]}}}, "notes_on_the_results": {"doubts": ["The search moved inhibitors by up to 1.8 Å across the face, and the energies include that. No barrier to those moves was calculated, so the layer may block more than this shows."]}}}, "precursor_on_a_layer_with_one_molecule_missing": {"W(110)": {"note": "These take the layer as given, though r²SCAN+rVV10 doesn't show it to stay at 250 or 400 or 550 °C.", "cell": "1.48 nm², with 129 atoms in the slab and its layer, 2×2 k-points and a cutoff of 510 eV", "doubts": ["Some of these results are doubtful; see the notes after them."], "not_searched": ["No further reaction was searched, since in the learned potential the precursor reacts freely with the face itself."], "whole_molecule": {"held_by": "bonding of its Mo to the face's W and bonding of its Cl to the face's W", "shortest_distances_Å": {"its Cl to the face's W": 2.46, "its Mo to the face's W": 2.68}, "height_of_its_Mo_above_the_undisturbed_layer's_highest_heavy_atom_Å": -2.0, "bader_charge_of_the_bound_molecule_e": -1.89, "binding_energy_eV": {"r²SCAN+rVV10": -6.03, "rev-vdW-DF2": -5.61, "optB88-vdW": -5.79, "spread": "0.42 eV (7%)"}, "vibrations": "estimated", "desorption": {"log10_prefactor_per_second_at_400_C": 17.7, "log10_rate_constant_per_second": {"r²SCAN+rVV10": [-39.1, -26.4, -18.4], "rev-vdW-DF2": [-35.1, -23.3, -15.8], "optB88-vdW": [-36.8, -24.6, -16.9], "spread": [4.0, 3.1, 2.6]}}}, "fastest_reaction_by_r²SCAN+rVV10_at_400_C": {"equation": "MoCl₅ → MoCl₄* + Cl*", "doubts": ["Some of these results are doubtful; see the notes after them."], "sort": "scission of its Mo–Cl bond", "reaction_energy_eV": {"r²SCAN+rVV10": -5.61, "rev-vdW-DF2": -5.21, "optB88-vdW": -5.33, "spread": "0.40 eV (7%)"}, "vibrations": "from the clean face and estimated", "notes_on_the_results": {"doubts": ["Its energy rises all the way to its products, with no transition state. By r²SCAN+rVV10 at 400 °C its product mostly falls back, so its rate rests on the assumed further step, and would be higher if that is quicker, as when its parts move apart on the metal or one of them desorbs.", "The search moved inhibitors by up to 2.7 Å across the face, and the energies include that. No barrier to those moves was calculated, so the layer may block more than this shows."]}}, "other_reactions": [{"equation": "MoCl₅ → its products* (Mo–Cl parted)", "doubts": ["Some of these results are doubtful; see the notes after them."], "r²SCAN+rVV10": {"reaction_energy_eV": -4.81}, "notes_on_the_results": {"doubts": ["No barrier was found.", "At 400 °C its product mostly falls back.", "That nothing hinders its way from the gas is the learned potential's finding alone."]}}], "notes_on_the_results": {"doubts": ["The search moved inhibitors by up to 2.6 Å across the face, and the energies include that. No barrier to those moves was calculated, so the layer may block more than this shows."]}}}, "comparison": {"about": "These are calculated steps on ideal slabs, and no forecast of whether or where a film grows, even where the methods agree. A rule that we built on such steps called 22 of 50 published cases of selective deposition rightly (44%), where always saying “no selectivity” gets 25. What follows comes from the same states as the rates above. The precursor's uptake is how often an empty site gains it for at least a second. Where the bound molecule stays that long, every collision is assumed to count, less any that a calculated saddle before that state turns back. Otherwise it's the collisions times the chance of its likeliest reaction that leaves its central atom there. It has a range where a product can fall back or carry that atom off, or where the whole molecule, if it ignored its neighbours, would fill most sites but leaves within a second, as the further step that uses that state up takes a second or no time. Where r²SCAN+rVV10 has a by-product leave within that second, its calculated exit is the further step, and gives no range. By our own criterion the inhibitor stays where a lone molecule takes the layer's form within 100 s at 100 Pa, and then can't return to the gas within a second. A form that loses an H to a metal, or an acidic one to a bare metallic nitride's N or a metal's adsorbed O (whose hop to the metal is assumed), stays instead unless it's over 0.2 eV uphill in free energy, with that H adsorbed or gone as H₂ at 0.1 Pa, and always where we lack the H's energy. The layer is then taken to be complete, unless heat removes one of its molecules, or takes one over the top of a scission on a metal (other than a β hydrogen's), within a second, which may only thin it, and the precursor then has no rate. Nor has it where a form that wouldn't last crosses such a top, or loses one of two fragments other than H, sooner than it returns to the gas. Otherwise, where no form stays the surface is taken to be clean, though a few molecules may still break there, and where only another form does, whose layer wasn't calculated, the precursor has no rate. A layer is full by our own cut-off on what a further molecule gains, and a missing molecule's site is as it was before the inhibitor came. Further bonds, cross-links and reactions of a molecule's leftover ligands are left out, and only a few sorts of loss were searched. A form that has given off a by-product is assumed not to return, though on a hydroxylated oxide it might, by taking a neighbouring OH's proton.", "the_inhibitor's_fate": {"W(110)": {"r²SCAN+rVV10": ["thins or decomposes", "thins or decomposes", "thins or decomposes"], "rev-vdW-DF2": ["thins or decomposes", "thins or decomposes", "thins or decomposes"], "optB88-vdW": ["thins or decomposes", "thins or decomposes", "thins or decomposes"]}, "Si₃N₄": {"r²SCAN+rVV10": ["doesn't stay", "doesn't stay", "doesn't stay"], "rev-vdW-DF2": ["doesn't stay", "doesn't stay", "doesn't stay"], "optB88-vdW": ["doesn't stay", "doesn't stay", "doesn't stay"], "HSE06-D3(BJ)": ["doesn't stay", "doesn't stay", "doesn't stay"], "ωB97M-V": ["doesn't stay", "doesn't stay", "doesn't stay"]}}, "log10_of_the_precursor's_uptake_on_W(110)_over_that_on_Si₃N₄": {"without the inhibitor": {"r²SCAN+rVV10": [0.0, 0.1, 0.5], "rev-vdW-DF2": [0.0, 0.5, "0.4 to 1.4"], "optB88-vdW": [0.0, 0.0]}}, "at_400_C": {"the inhibitor": "By r²SCAN+rVV10, on W(110) the inhibitor thins or decomposes, and on Si₃N₄ it doesn't stay. On W(110) heat breaks up a better-held molecule of the layer in very roughly 10^-11 s (C₂H₅S* → C₂H₅* + S*, -0.9 eV), though its fragments may rejoin. What that leaves can differ from the calculated gap.", "without the inhibitor": "By r²SCAN+rVV10, on W(110) the precursor binds by 6.8 eV and stays, and is assumed to be taken up at every collision, which is an upper limit, as any barrier on its way in is left out. On Si₃N₄ the precursor is taken up by reacting (N–H* + MoCl₅ → N–MoCl₄* + HCl), at about 10^4 s⁻¹. On Si₃N₄ that uptake is an empty site's, but most sites hold the whole molecule, and so react at about 10^2 s⁻¹. Its calculated uptake is within tenfold on the two by all 3 methods. It's over 1 s⁻¹ on both by all 3 methods."}}, "run_times": {"about": "Measured hours of all the calculations that this pair draws on, most of which other records share. A card is a GPU.", "programs": ["dft", "dft", "PET-MAD-S 1.6.0", "simple-dftd3 1.7"], "r²SCAN+rVV10": {"core_hours": 1054.78}, "rev-vdW-DF2": {"core_hours": 115.18}, "optB88-vdW": {"core_hours": 126.0}, "HSE06-D3(BJ)": {"core_hours": 0.11, "card_hours": 0.07}, "ωB97M-V": {"core_hours": 0.24, "card_hours": 0.01}, "searches, and other runs": {"core_hours": 347.28, "card_hours": 0.11}}}